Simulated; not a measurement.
{"formula": "Ir2TiSi", "space_group": "Cmcm", "property": "magnetic ground state among collinear orders", "method": {"name": "r²SCAN", "program": "dft", "known_error": "On metals with no moment on V to Ni or in an f shell in our tests, it told rightly whether a magnet has a net moment or is an antiferromagnet in 4 of 7, gave moments to 7 of 18 that have no magnetic order, and made weak magnets' moments several times too large. Its competing phases and elements may have used any of our builds. Put on one zero, their energies agreed within 0.13 meV per atom in nine of ten, but about one magnetic run in fifty ended in another state."}, "notes": ["The moments are spins alone, and a site's is that within a sphere whose radius is about 0.4 of its atom's shortest bond.", "The values with spin–orbit coupling rest on a further run, with no atom moved and the spins started along c. All the others leave it out."], "caution": "Some of these results are doubtful; see the notes after them.", "structure": {"cell": {"a": 2.935, "b": 10.921, "c": 7.072}, "sites": [["Ir", "8f", 0, 0.129, 0.042], ["Ti", "4c", 0, 0.4737, 0.25], ["Si", "4c", 0, 0.7498, 0.25]], "relaxed_in": "r²SCAN", "starting_structure": "a calculated one from the Alexandria database"}, "values": {"magnetic_order": "antiferromagnetic", "kind_of_order_is_decided_in_this_method": false, "net_moment_μB_per_formula_unit": 0.0, "site_moments_μB": {"Ti": [0.23, -0.23]}, "with_spin_orbit": {"sizes_of_spin_moments_μB": {"Ti": 0.22}}, "without_it_on_the_same_k_points": {"sizes_of_spin_moments_μB": {"Ti": 0.22}}, "list_of_orders": [{"order": "the ground state's order (spins opposed in none of the Ti–Ti pairs at 3.58 Å and all at 5.65 Å)", "energy_meV_per_magnetic_atom": -2.6}, {"order": "spins opposed in all of the Ti–Ti pairs at 3.58 Å and all at 5.65 Å", "energy_meV_per_magnetic_atom": -2.3}, {"order": "spins opposed in half of the Ti–Ti pairs at 3.58 Å and all at 5.65 Å", "energy_meV_per_magnetic_atom": -1.0}, {"order": "spins opposed in half of the Ti–Ti pairs at 3.58 Å and none at 5.65 Å", "energy_meV_per_magnetic_atom": -0.1}, {"order": "parallel spins", "energy_meV_per_magnetic_atom": 0}]}, "ground_state": {"method": "r²SCAN", "program": "dft", "energy_above_hull_meV_per_atom": 65}, "notes_on_the_results": {"notes": ["By their coarse meshes of k-points, the list's energies can be several meV off.", "The magnetic order is undecided, since the lowest states are too close to rank with confidence. The values are for one of them. Spins are parallel out to 4.63 Å, and opposed in all of the Ti–Ti pairs at 5.65 Å and in none at 5.87 Å. The spins form alternating (010) layers, 5.5 Å apart. DFT often gives a metal weak moments that the real one lacks, so this one's may not be real.", "This is the lowest state found from ten collinear starts. The list's distances and energies, per Ti, are from rougher runs with fewer k-points, on the structure relaxed from parallel spins. With the full k-points, and relaxed only where that promised a gain, this state lies 0.8 meV per Ti below parallel spins. Relaxing this order promised next to no gain, so its structure is the one to which the parallel start relaxed. The list leaves out further states, from 0.0 up."]}}